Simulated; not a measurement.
{"formula": "Ba4NiFe3O12", "space_group": "R-3m", "property": "magnetocrystalline anisotropy and orbital moments", "method": {"name": "r²SCAN with spin–orbit coupling, by second variation with a local stand-in for r²SCAN's exchange–correlation kernel in the spins' response", "program": "dft", "known_error": "On 20 ferromagnetic metals in our tests, given their measured structures and orders, it had the measured easy direction for 15 and the anisotropy constant within a factor of two for 10, but another order can reverse its sign."}, "notes": ["These values belong to the calculated collinear order, which may well not be the real one, and another order would have others.", "The finest k-mesh has 1,568 points, with 145 empty bands and a smearing of 0.1 eV.", "An element's sites are numbered as they come in the structure.", "The remaining notes are on the crystal's structure and ground state.", "r²SCAN+U can choose the wrong magnetic order, or give one to a crystal that really has none."], "caution": "The crystal's structure or ground state is in some doubt; see the notes after the results.", "values": {"anisotropy_constant_MJ_per_m3": null}, "structure": {"cell": {"a": 5.666, "c": 27.812}, "sites": [["Ba", "6c", 0, 0, 0.2123], ["Ba", "6c", 0, 0, 0.372], ["Ni", "3a", 0, 0, 0], ["Fe", "3b", 0, 0, 0.5], ["Fe", "6c", 0, 0, 0.0904], ["O", "18h", 0.1473, 0.8527, 0.9574], ["O", "18h", 0.1653, 0.8347, 0.1263]], "relaxed_in": "r²SCAN+U (U = 2.4 eV on Ni and 2.5 eV on Fe)", "starting_structure": "a calculated one from the Open Quantum Materials Database"}, "ground_state": {"method": "r²SCAN+U", "program": "dft", "energy_above_hull_meV_per_atom": 9, "magnetic_order": "ferromagnetic", "kind_of_order_is_decided_in_this_method": false}, "notes_on_the_results": {"notes": ["None of the figures below is given as a value, since it is an oxide or a halide that comes out as a metal, which is often false and then spoils the anisotropy.", "Spin–orbit coupling is added to the collinear state by second variation. In r²SCAN the spin moments within atomic spheres are Fe1 3.59, Fe2 3.01, O1 0.06, O2 0.16 μB. This calculation leaves out the U, so its moments and gap differ from the ground state's. The net spin moment gives μ₀M = 0.53 T.", "The easy axis comes out as c. Spins at right angles to it, along a, cost 0.0307 meV per magnetic atom more, so K = 0.057 MJ/m³, to within about 0.001 from the k-points and their smearing.", "Orbital moments within atomic spheres, in second variation, with the spins along c and then along a, and positive where parallel to the atom's spin: Ni −0.003 and 0.003; Fe1 0.016 and 0.017; Fe2 0.013 and 0.011 μB.", "The remaining notes are on the crystal's structure and ground state.", "The magnetic order is undecided, since the lowest states are too close to rank with confidence.", "The Fe ions lie on a symmetry axis and, by a rough count from the net moment, may have their d level partly filled, and no run started from a Jahn–Teller distortion that alternates from ion to ion. So r²SCAN+U could have missed a gap that needs such a distortion, or an order of the orbitals or charges.", "The crystal comes out as a metal with its U, which suits insulators: a U favours moments, and an order of charges or orbitals that would open a gap can be missed."]}, "run_times": {"this_property": ["r²SCAN single point with force-theorem magnetic anisotropy, 2 runs (20 atoms, 196 k-points, spin-polarised): 62 s and 2.6 min (1,568-point k-mesh for the non-self-consistent bands) on 16 vCPUs (AMD EPYC).", "pymatgen, Ewald sums of magnetic dipoles: 1 s on 4 vCPUs (AMD EPYC).", "Together these used 58 vCPU-minutes."]}}